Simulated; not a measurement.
{"formula": "LaAl2", "space_group": "Fd-3m", "property": "the elastic constants, and the bulk, shear and Young's moduli", "method": {"name": "small strains, starting from the crystal as relaxed in SCAN", "program": "VASP 6.6.1", "run_in": "SCAN", "as_run": ["VASP strained the relaxed crystal, in SCAN."], "in_general": "The cell is strained slightly along each independent direction, its atoms are relaxed, and the elastic constants are read from the stresses, in the ground state's own method and magnetic order. The moduli are Hill's means for a dense polycrystal at 0 K. They say how a perfect crystal gives at first, and nothing of when it yields or breaks. Our DFT code, VASP or ABINIT gives the forces and stresses, and our own scripts fit the constants to them. Outside our DFT code they also relax the atoms, and they correct VASP's stress for its cutoff."}, "notes": ["VASP strained the relaxed crystal, in SCAN."], "structure": {"origin_choice": 2, "cell": {"a": 8.112}, "sites": [["La", "8a", 0.125, 0.125, 0.125], ["Al", "16d", 0.5, 0.5, 0.5]], "relaxed_in": "SCAN", "starting_structure": "a calculated one from the Materials Project"}, "values": {"bulk_modulus_in_GPa": 70, "shear_modulus_in_GPa": 46, "Young's_modulus_in_GPa": 114}, "notes_on_the_results": {"notes": ["Elastic constants in GPa (atoms relaxed under strains of about 2%): C₁₁ = 146, C₁₂ = 31.8, C₄₄ = 40.6.", "A polycrystal, by Hill's mean: bulk modulus 69.8 GPa, shear modulus 46.5 GPa, Young's modulus 114 GPa, Poisson's ratio 0.23."]}, "run_times": {"this_calculation": ["The learned potential PET-OMat, finite-difference Hessian to precondition DFT's relaxation, 2 runs (6 atoms): 11 s each on 4 vCPUs (AMD EPYC).", "VASP, SCAN relaxation in a fixed cell for the elastic constants, 2 runs (6 atoms, 12×12×12 k-mesh, 3 steps): 7.8 to 8.8 min each on 16 vCPUs (AMD EPYC).", "Together these used 4.4 vCPU-hours."]}}